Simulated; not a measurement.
{"formula": "Ba2CuWO6", "space_group": "I4/mmm", "property": "lattice thermal conductivity", "of": {"temperature_K": 600}, "method": {"name": "the phonons' Boltzmann equation with three-phonon, four-phonon and isotope scattering but none by spins, and wave-like tunnelling between branches, on forces from r²SCAN", "program": "The DFT code, phono3py 4.13 and FourPhonon 1.3, with our own scripts for the force constants", "known_error": "In our test of r²SCAN near 300 K on 7 crystals with such strongly damped phonons, it was typically a factor of 1.4 from the measured value, and mostly too low. None of those was a metal or a magnet, or held hydrogen."}, "notes": ["The conductivity is a mean over directions, for the perfect lattice as it is at 0 K, whether or not that survives to this temperature.", "The force constants were fitted to the forces in 44 randomly displaced supercells, with Born charges found by perturbation theory with PBEsol+U, on the crystal as relaxed in that, with a U of 7 eV on Cu and 6.2 eV on W.", "The strongest bonds set the cubic forces' share, which says little of a loosely held atom.", "The carriers' medians are weighted by the heat that each mode carries, and that of the free path needn't be the product of the other two. These medians follow whichever modes still carry the heat, so more scattering can raise them.", "Branches are counted from the lowest at each wavevector.", "The phonons' mesh has 810 wavevectors, and a listed mode's share of the heat is that of all its equivalent wavevectors together. The modes nearest Γ also stand for the longer waves that the mesh misses, so their shares, and those of the lowest frequencies, depend on the mesh. The four-phonon rates are sampled at random, so the lifetime and share of a mode that is scattered mostly that way can be far off.", "Tunnelling between branches is in the conductivity, and is left out of the shares of the heat and of the medians.", "The grains' walls are taken to scatter every phonon. The values by axis within one grain have the bulk crystal's tunnelling.", "An element's sites are numbered in the order in which the structure lists them.", "The heat capacity and the diffusivity too are the vibrations' alone.", "Wavevectors q are in the reciprocal axes of the conventional cell.", "The values leave out spin–orbit coupling.", "The remaining notes are on the crystal's structure and ground state.", "A measured crystal that otherwise matches it is reported with a distortion to a lower symmetry, which the calculated one lacks.", "r²SCAN can choose the wrong magnetic order, or give one to a crystal that really has none."], "caution": "Some of these results are doubtful; see the notes after them.", "values": {"conductivity_W_per_m_K": 2.6, "conductivity_by_axis_W_per_m_K": {"a": 3.0, "b": 3.0, "c": 1.8}, "isotopically_pure_conductivity_W_per_m_K": 2.6, "conductivity_in_100_nm_grains_W_per_m_K": 2.3, "conductivity_by_axis_within_one_100_nm_grain_W_per_m_K": {"a": 2.7, "b": 2.7, "c": 1.6}, "frequency_below_which_heat_is_carried_in_100_nm_grains_cm-1": {"50%": 83, "90%": 351}, "percent_of_heat_by_the_lowest_three_branches_in_100_nm_grains": 52, "lattice_thermal_diffusivity_mm2_per_s": 0.9, "isochoric_heat_capacity_MJ_per_m3_K": 2.9, "heat_carriers": {"median_free_path_nm": 7.2, "median_speed_km_per_s": 2.6, "median_lifetime_ps": 3.0, "percent_of_heat_capacity_that_carries_half_the_heat": 1.6}, "frequency_below_which_heat_is_carried_cm-1": {"50%": 71, "90%": 337}, "percent_of_heat_by_frequency_cm-1": {"0 to 50": 28, "50 to 100": 34, "100 to 150": 13, "150 to 200": 8, "200 to 250": 2, "250 to 300": 2, "300 to 350": 4, "350 to 400": 4, "400 to 450": 3, "over 450": 3}, "percent_of_heat_by_branch": {"1": 16, "2": 18, "3": 24, "4": 4, "5": 1, "6": 4, "7 to 30": 33}, "modes_that_carry_the_most_heat": [{"branch": 3, "at": "q = (1/9, 0, 0)", "equivalent_wavevectors": 4, "frequency_cm-1": 40, "speed_km_per_s": 5.8, "lifetime_ps": 15, "percent_of_heat": 6.1}, {"branch": 3, "at": "q = (1/9, 0, 1/5)", "equivalent_wavevectors": 8, "frequency_cm-1": 52, "speed_km_per_s": 5.2, "lifetime_ps": 7.8, "percent_of_heat": 4.8}, {"branch": 3, "at": "q = (1/9, 1/9, 1/5)", "equivalent_wavevectors": 8, "frequency_cm-1": 62, "speed_km_per_s": 4.9, "lifetime_ps": 5.1, "percent_of_heat": 2.5}, {"branch": 3, "at": "q = (1/9, 1/9, 0)", "equivalent_wavevectors": 4, "frequency_cm-1": 52, "speed_km_per_s": 5.3, "lifetime_ps": 7.8, "percent_of_heat": 2.3}, {"branch": 2, "at": "q = (1/9, 0, 0)", "equivalent_wavevectors": 4, "frequency_cm-1": 20, "speed_km_per_s": 3.0, "lifetime_ps": 19, "percent_of_heat": 2.0}, {"branch": 2, "at": "q = (1/9, 1/9, 0)", "equivalent_wavevectors": 4, "frequency_cm-1": 33, "speed_km_per_s": 3.2, "lifetime_ps": 17, "percent_of_heat": 1.8}, {"branch": 3, "at": "q = (0, 0, 1/5)", "equivalent_wavevectors": 2, "frequency_cm-1": 30, "speed_km_per_s": 3.9, "lifetime_ps": 16, "percent_of_heat": 1.7}, {"branch": 1, "at": "q = (1/9, 0, 0)", "equivalent_wavevectors": 4, "frequency_cm-1": 18, "speed_km_per_s": 2.7, "lifetime_ps": 18, "percent_of_heat": 1.5}], "heat_capacity_weighted_anharmonic_linewidth_percent_of_frequency": 4.9, "cubic_forces_at_classical_thermal_displacements_percent_of_harmonic": 24, "four_phonon_percent_of_heat_carrying_phonons_scattering": 17, "tunnelling_percent_of_conductivity": 17}, "structure": {"cell": {"a": 5.543, "c": 8.779}, "sites": [["Ba", "4d", 0, 0.5, 0.25], ["Cu", "2a", 0, 0, 0], ["W", "2b", 0, 0, 0.5], ["O", "4e", 0, 0, 0.2821], ["O", "8h", 0.2536, 0.2536, 0]], "relaxed_in": "r²SCAN", "starting_structure": "a calculated one from the Materials Project"}, "ground_state": {"method": "r²SCAN", "program": "dft", "energy_above_hull_meV_per_atom": 12, "magnetic_order": "antiferromagnetic"}, "notes_on_the_results": {"notes": ["The forces are those of the antiferromagnetic state that was calculated, at 0 K. Its spins then have less symmetry than the crystal, so the fit averages the force constants over their domains, and misses the harmonic forces by 1.5%. Heat that the spins carry is left out, and so is their scattering of phonons. That scattering would lower the lattice's part, above all where the spins are disordered. In our test at 300 K, MnF₂, MnO and MnTe, and NiO and Fe₂O₃ with a U, came out at 0.7 to 1.4 times their measured conductivities, but Cr₂O₃ at 3.4 times.", "The conductivity would be 19% higher without four-phonon scattering, and 1% lower in the relaxation-time approximation.", "Our own correction for the longest sound waves, which phono3py's mesh samples poorly, gives 9% of the conductivity.", "Tunnelling isn't calculated again for the mean values without four-phonon scattering, with one isotope of each element and in grains, but is held at 0.45 W/(m K).", "By the fitted force constants, the lowest optical mode at Γ is 95 cm⁻¹, moving the atoms mostly perpendicular to c, with 100% of its kinetic energy on O (100% on O2); and the lowest mode of the waves that double the cell, at q = (1/2, 1/2, 0), is 66 cm⁻¹, with 76% of its kinetic energy on Ba and 23% on W.", "At 600 K its phonons are strongly damped. Heat then also shifts their frequencies, which is left out, and can change the value by a third or more.", "A separate calculation of its harmonic spectrum, by frozen waves, found no imaginary mode at its own wavevectors.", "The remaining notes are on the crystal's structure and ground state.", "Without a U, the gap in r²SCAN of a compound with moments on an open d shell can be several times too narrow."]}, "run_times": {"this_property": ["Drawing of randomly displaced supercells: 2 s on 4 vCPUs (Intel Xeon).", "r²SCAN single point, 48 runs (spin-polarised): from 24 s (60 atoms, 2×2×2 k-mesh) to 90 s (100 atoms, 12 k-points) on 16 vCPUs (AMD EPYC), summing to 39 min.", "PBEsol+U single point, 4 runs (20 atoms, spin-polarised): from 9 s (24 k-points, light settings) to 19 s (32 k-points) on 4 vCPUs (AMD EPYC), summing to 57 s.", "PBEsol+U single point (20 atoms, 192 k-points, spin-polarised): 24 s on 16 vCPUs (AMD EPYC).", "PBEsol+U search for the lowest filling of the orbitals, 2 runs (20 atoms, 15 k-points, spin-polarised, light settings): 6 to 21 s each on 4 vCPUs (AMD EPYC).", "PBEsol+U relaxation (20 atoms, 32 k-points, spin-polarised, 6 steps): 10 s on 16 vCPUs (AMD EPYC).", "PBEsol+U single point with band energies, 2 runs (20 atoms, 192 k-points, spin-polarised): 20 s (bands at 29 k-points) and 27 s (bands at 98 k-points) on 16 vCPUs (AMD EPYC).", "PBEsol+U DFPT permittivity and Born charges with their ground state (20 atoms, 64 k-points, 400-point k-mesh for the field's response in a reduced basis, spin-polarised): 7.3 min on 32 vCPUs (AMD EPYC).", "phono3py and FourPhonon, phonon Boltzmann transport with three-phonon scattering and randomly sampled four-phonon processes, after a fit of force constants to given forces (10 atoms, 810 three-phonon q-points): 2.7 min on 16 vCPUs (Intel Xeon).", "Together these used 15 vCPU-hours."]}}